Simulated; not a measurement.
{"material": "amorphous SiO₂/largely crystalline HfO₂ with an oxide layer of 75% Sm and 25% Ga", "family": "dipole layers between amorphous silica and largely crystalline hafnia", "design": {"dopant": "Sm", "codopant": "Ga", "share": 25}, "added_cations_1e14_per_cm2": {"Ga": 1.81, "Sm": 5.44}, "method": "Learned potentials made this structure. NEP89 quenched the two films, and PET-MAD relaxed them, and then, with every mass set to 25 u, melted the middle of the stack at 5000 K, held it at 3200 K for 4.5 ps, cooled it to 1400 K in 9 ps and then to 100 K, and relaxed it. r²SCAN in our DFT code at 500 eV (PAW, Γ point, dipole correction) then relaxed it for up to 12 steps, towards 0.12 eV/Å. Atoms tagged 0 stayed where the potentials put them, and those tagged 2 moved as one body. The undoped stacks' and crystalline oxides' values were calculated beforehand in our DFT code, with the same PAW files. A threshold shift is the vacuum step of a blank, which is the same stack with a layer of HfO₂, less this stack's. The learned potential is poor for open 4f shells, so it melted Y in place of Sm, and only the DFT relaxation tells the two apart. There Sm is trivalent, with its 4f electrons held in the core, so their levels are left out of the gap.", "check_against_measurements": "This method missed its check: for six elements, differences between mean shifts were 0.32 V off, where 0.25 was allowed and predicting no change gives 0.44. That supports a large change's direction, and not its size. The other quantities are unchecked. No measured shift was compared for Ga. No measured shift was compared for Sm.", "limits": "There is no silicon channel, gate metal or fixed charge, and the layer was put at the interface by hand. The potentials have no explicit long-range electrostatics. PET-MAD's energies favour large dipoles more than r²SCAN's do, so it probably exaggerates differences between layers. The slab's free faces can set its gap. The melt's height is fixed by an assumed volume for each oxide, which the added thickness mostly repeats.", "note": "This is one small glass. Its step scatters from glass to glass by 0.6 to 1.2 V, depending on the layer, so only the mean of many is a prediction. A state's shares are as our DFT code divides it among the atoms, and another division would give other shares.", "caution": "Some of these results are doubtful; see the notes after them.", "zero_of_the_shifts": "The blank only adds HfO₂ to HfO₂, which should shift nothing, yet its vacuum step lies 0.26 ± 0.05 V from that of the stack with no layer, for an unknown cause. So the zero of these shifts is unsure by about that much, and those from the blank were mostly more negative than the measured ones.", "threshold_shift_of_all_cells_V": {"mean": -0.354, "standard_error": 0.072, "cells": 126, "mean_from_the_stack_with_no_layer": -0.102}, "r2SCAN": {"vacuum_step_hafnia_less_silica_eV": -1.41, "slab_gap_eV": 3.476, "highest_filled_state_shares": {"Si": 0.03, "O": 0.94, "Hf": 0.0, "Sm": 0.02, "Ga": 0.0}, "lowest_empty_state_shares": {"Si": 0.0, "O": 0.39, "Hf": 0.61, "Sm": 0.0, "Ga": 0.0}, "threshold_shift_V": 0.249, "largest_force_left_eV_per_angstrom": 0.056, "dopants": {"Ga": {"effective_coordination_number": 4.38, "oxygen_bond_angstrom": 1.889, "share_of_its_oxygens_on_Si": 0.38, "share_of_its_oxygens_on_Hf": 0.5}, "Sm": {"effective_coordination_number": 5.62, "oxygen_bond_angstrom": 2.355, "share_of_its_oxygens_on_Si": 0.42, "share_of_its_oxygens_on_Hf": 0.54}}, "Si_O_Si_bridges": 41, "oxygens_on_one_Si": 15, "O_O_bonds": 0}, "structure_from_the_learned_potentials": {"cell_angstrom": [10.5, 10.5, 30.0], "elements": "Si Si O O Si O Si O Si Si O O O O O O Si O O Si O O Si O O O O O Si O O O O Si O O Si Si O O Si O Si Si O O Si Si O O O O O O Si O O O O O O O Si O O Si O Si Si O O Si O O O O O O Hf O Hf O O O Hf O O O O O O O Hf O O Hf O O O Hf O Hf Hf Hf Hf O Hf O Hf Hf O Hf O O O O O Hf O O Hf Hf O O Hf Hf O O O O O O O O O Hf Hf O O O Hf O Hf Hf O O Sm O O Ga O O O O Ga O Sm Sm Sm O Sm O O Sm", "tags": "01010000111000011101111001001111111001100001110001010110001110011110111022211112211121111122122211112122122121122121211221212111121112221121111211111111111111111111", "positions_angstrom": [[4.026, 0.804, 6.409], [8.609, 1.741, 12.118], [7.85, 9.579, 5.563], [9.075, 5.304, 12.072], [6.425, 9.243, 6.321], [7.815, 1.216, 8.777], [9.622, 6.257, 6.239], [5.628, 2.714, 9.057], [6.053, 9.178, 10.334], [2.555, 2.508, 11.162], [0.769, 5.608, 12.608], [0.784, 2.546, 5.718], [5.471, 4.987, 5.77], [0.204, 5.222, 5.538], [9.85, 6.064, 7.857], [5.548, 7.89, 9.455], [6.548, 1.578, 9.785], [1.905, 9.521, 9.261], [6.724, 6.075, 7.831], [6.244, 6.425, 9.354], [10.478, 4.518, 10.058], [3.602, 3.519, 10.473], [0.016, 4.35, 11.709], [9.876, 7.841, 5.892], [8.093, 5.905, 5.729], [5.378, 8.736, 11.786], [2.8, 4.302, 5.658], [1.184, 4.244, 7.731], [7.498, 5.637, 11.984], [5.604, 0.241, 10.063], [1.292, 6.703, 9.291], [2.001, 1.611, 9.928], [9.411, 0.367, 11.716], [4.636, 3.963, 9.354], [5.232, 5.321, 9.93], [3.598, 0.368, 7.943], [8.024, 10.09, 8.687], [1.514, 8.157, 10.05], [7.382, 6.309, 10.503], [4.524, 2.376, 6.253], [1.084, 0.961, 6.022], [5.212, 10.276, 5.937], [9.383, 9.387, 6.133], [8.116, 5.045, 17.015], [0.143, 7.952, 15.494], [3.614, 8.817, 13.559], [1.238, 4.073, 6.119], [2.177, 0.593, 8.732], [4.113, 4.438, 7.91], [7.95, 1.646, 13.616], [6.049, 7.687, 5.922], [2.788, 7.942, 11.047], [2.629, 0.649, 5.541], [7.708, 9.345, 10.14], [3.71, 1.894, 13.801], [6.734, 9.429, 7.923], [9.28, 9.691, 7.738], [1.032, 0.646, 7.609], [7.322, 1.983, 11.133], [1.487, 3.461, 11.849], [0.227, 8.582, 10.99], [10.432, 10.447, 5.44], [4.257, 4.004, 6.353], [9.63, 2.968, 12.101], [6.698, 4.338, 12.518], [10.195, 9.515, 12.205], [0.815, 9.97, 13.333], [0.467, 5.274, 8.751], [3.876, 8.006, 12.185], [7.984, 4.938, 15.372], [4.221, 6.548, 12.821], [6.55, 6.152, 6.236], [5.554, 9.844, 23.748], [8.02, 8.424, 22.405], [3.005, 9.967, 23.861], [9.187, 6.261, 17.378], [5.135, 4.777, 15.039], [0.218, 1.207, 21.784], [5.321, 9.306, 17.137], [0.028, 9.995, 23.904], [9.856, 1.42, 23.551], [1.885, 6.966, 20.135], [0.301, 8.298, 21.905], [1.25, 3.094, 20.296], [9.623, 4.758, 23.418], [7.102, 2.195, 15.998], [3.286, 1.551, 12.253], [3.833, 10.326, 19.84], [4.13, 5.33, 18.745], [0.032, 5.44, 21.488], [3.116, 6.625, 23.789], [8.044, 4.572, 22.234], [5.171, 1.189, 19.819], [0.62, 3.084, 23.698], [8.489, 6.45, 23.879], [6.776, 10.029, 22.178], [6.773, 10.202, 20.214], [1.685, 2.014, 18.103], [5.458, 4.862, 21.739], [2.551, 3.868, 18.771], [5.584, 1.368, 21.942], [2.81, 8.705, 19.19], [4.259, 8.307, 23.299], [1.949, 3.08, 22.172], [4.499, 5.62, 16.691], [2.772, 8.334, 21.885], [1.661, 10.03, 22.255], [5.267, 7.434, 16.172], [4.311, 1.12, 23.552], [6.778, 8.175, 19.667], [0.957, 5.19, 18.386], [9.681, 8.099, 23.456], [0.429, 6.51, 23.76], [5.636, 8.237, 21.624], [2.85, 4.872, 21.944], [3.236, 9.291, 17.261], [5.837, 1.811, 24.56], [5.752, 4.594, 19.693], [8.959, 7.954, 19.581], [8.707, 3.03, 24.26], [6.985, 6.399, 22.362], [0.545, 1.284, 19.57], [8.095, 0.94, 22.83], [2.807, 3.195, 14.209], [4.379, 5.008, 23.453], [6.593, 3.607, 14.368], [9.24, 8.666, 13.242], [3.004, 3.958, 16.847], [6.936, 6.23, 20.246], [3.535, 3.084, 23.623], [1.35, 10.045, 20.043], [9.324, 0.841, 18.581], [4.167, 2.985, 19.768], [5.608, 6.836, 23.736], [2.789, 1.216, 22.031], [1.743, 6.534, 22.191], [7.708, 1.951, 17.91], [5.878, 0.723, 17.941], [6.067, 4.363, 24.24], [2.765, 6.53, 15.875], [0.899, 6.312, 16.646], [4.864, 8.119, 18.89], [10.482, 6.593, 19.615], [6.896, 2.877, 23.32], [5.884, 9.835, 15.201], [5.288, 2.13, 13.926], [9.566, 6.417, 13.934], [7.172, 8.742, 17.791], [0.52, 5.076, 15.186], [7.169, 0.628, 14.976], [8.704, 3.657, 17.659], [0.669, 0.202, 15.948], [7.367, 6.74, 13.185], [6.545, 5.15, 17.656], [10.031, 9.714, 14.768], [3.154, 0.881, 14.955], [1.672, 2.24, 15.919], [5.776, 7.836, 14.124], [2.318, 9.363, 15.199], [6.752, 2.8, 19.477], [9.363, 9.002, 17.61], [8.531, 10.101, 15.743], [0.817, 7.928, 18.14], [2.543, 5.256, 13.788]]}, "structure_after_r2SCAN": {"cell_angstrom": [10.5, 10.5, 30.0], "elements": "Si Si O O Si O Si O Si Si O O O O O O Si O O Si O O Si O O O O O Si O O O O Si O O Si Si O O Si O Si Si O O Si Si O O O O O O Si O O O O O O O Si O O Si O Si Si O O Si O O O O O O Hf O Hf O O O Hf O O O O O O O Hf O O Hf O O O Hf O Hf Hf Hf Hf O Hf O Hf Hf O Hf O O O O O Hf O O Hf Hf O O Hf Hf O O O O O O O O O Hf Hf O O O Hf O Hf Hf O O Sm O O Ga O O O O Ga O Sm Sm Sm O Sm O O Sm", "tags": "01010000111000011101111001001111111001100001110001010110001110011110111022211112211121111122122211112122122121122121211221212111121112221121111211111111111111111111", "positions_angstrom": [[4.026, 0.804, 6.409], [8.654, 1.81, 12.051], [7.85, 9.579, 5.563], [9.278, 5.417, 11.996], [6.425, 9.243, 6.321], [7.815, 1.216, 8.777], [9.622, 6.257, 6.239], [5.628, 2.714, 9.057], [6.08, 9.21, 10.286], [2.633, 2.497, 11.172], [0.956, 5.552, 12.629], [0.784, 2.546, 5.718], [5.471, 4.987, 5.77], [0.204, 5.222, 5.538], [9.85, 6.064, 7.857], [5.571, 7.881, 9.479], [6.557, 1.594, 9.776], [1.887, 9.53, 9.276], [6.724, 6.075, 7.831], [6.286, 6.426, 9.354], [10.602, 4.469, 10.054], [3.584, 3.588, 10.46], [0.143, 4.349, 11.706], [9.876, 7.841, 5.892], [8.093, 5.905, 5.729], [5.427, 8.869, 11.757], [2.8, 4.302, 5.658], [1.184, 4.244, 7.731], [7.698, 5.712, 11.908], [5.617, 0.259, 10.006], [1.264, 6.731, 9.326], [2.078, 1.596, 9.943], [9.431, 0.431, 11.628], [4.653, 3.978, 9.352], [5.3, 5.308, 9.936], [3.598, 0.368, 7.943], [8.024, 10.09, 8.687], [1.528, 8.173, 10.091], [7.498, 6.32, 10.417], [4.524, 2.376, 6.253], [1.084, 0.961, 6.022], [5.212, 10.276, 5.937], [9.383, 9.387, 6.133], [8.46, 5.18, 16.86], [0.517, 8.092, 15.456], [3.694, 8.807, 13.556], [1.238, 4.073, 6.119], [2.177, 0.593, 8.732], [4.113, 4.438, 7.91], [8.097, 1.774, 13.582], [6.049, 7.687, 5.922], [2.846, 7.965, 11.046], [2.629, 0.649, 5.541], [7.731, 9.349, 10.133], [3.915, 1.944, 13.775], [6.734, 9.429, 7.923], [9.28, 9.691, 7.738], [1.032, 0.646, 7.609], [7.315, 2.002, 11.132], [1.502, 3.324, 11.899], [0.295, 8.618, 11.105], [10.432, 10.447, 5.44], [4.257, 4.004, 6.353], [9.631, 3.056, 12.036], [6.892, 4.433, 12.474], [10.268, 9.664, 12.237], [0.896, 10.25, 13.288], [0.467, 5.274, 8.751], [3.975, 8.069, 12.146], [8.238, 5.018, 15.232], [4.471, 6.628, 12.695], [6.55, 6.152, 6.236], [6.188, 10.102, 23.778], [8.654, 8.683, 22.436], [3.639, 10.225, 23.892], [9.517, 6.414, 17.056], [5.393, 4.997, 14.996], [0.841, 1.447, 21.828], [5.818, 9.472, 17.173], [0.662, 10.253, 23.935], [10.49, 1.679, 23.582], [2.516, 7.21, 20.163], [0.912, 8.514, 21.908], [1.808, 3.324, 20.354], [10.257, 5.016, 23.449], [7.351, 2.41, 15.99], [3.496, 1.601, 12.226], [4.445, 10.524, 20.069], [4.579, 5.532, 18.758], [0.677, 5.662, 21.563], [3.75, 6.883, 23.819], [8.678, 4.831, 22.265], [5.731, 1.429, 19.867], [1.254, 3.342, 23.728], [9.123, 6.708, 23.91], [7.41, 10.287, 22.209], [7.364, 10.43, 20.241], [2.152, 2.232, 18.138], [6.079, 5.051, 21.77], [3.016, 4.075, 18.789], [6.218, 1.626, 21.973], [3.454, 8.955, 19.329], [4.893, 8.565, 23.33], [2.583, 3.338, 22.203], [4.818, 5.815, 16.691], [3.406, 8.592, 21.916], [2.295, 10.288, 22.285], [5.582, 7.635, 16.221], [4.945, 1.379, 23.582], [7.346, 8.391, 19.692], [1.336, 5.39, 18.486], [10.315, 8.358, 23.487], [1.063, 6.768, 23.791], [6.262, 8.477, 21.672], [3.484, 5.13, 21.975], [3.753, 9.57, 17.438], [6.471, 2.069, 24.59], [6.252, 4.824, 19.674], [9.484, 8.127, 19.627], [9.341, 3.288, 24.291], [7.619, 6.657, 22.392], [1.053, 1.528, 19.631], [8.729, 1.198, 22.861], [3.079, 3.286, 14.17], [5.013, 5.266, 23.484], [6.781, 3.718, 14.319], [9.353, 8.864, 13.367], [3.358, 4.207, 16.85], [7.452, 6.434, 20.25], [4.17, 3.343, 23.653], [1.906, 10.3, 20.058], [9.824, 1.134, 18.639], [4.67, 3.197, 19.779], [6.242, 7.095, 23.766], [3.423, 1.474, 22.061], [2.377, 6.792, 22.221], [8.155, 2.134, 17.844], [6.342, 0.9, 17.988], [6.702, 4.621, 24.27], [3.065, 6.752, 15.92], [1.162, 6.399, 16.673], [5.411, 8.324, 18.975], [11.101, 6.889, 19.72], [7.531, 3.136, 23.351], [6.174, 10.01, 15.215], [5.487, 2.212, 13.939], [9.777, 6.522, 13.948], [7.666, 8.924, 17.802], [0.916, 5.039, 15.29], [7.421, 0.822, 14.993], [9.125, 3.815, 17.48], [0.936, 0.239, 16.126], [7.592, 6.857, 13.062], [6.951, 5.314, 17.601], [10.31, 9.903, 14.783], [3.318, 0.971, 14.929], [1.827, 2.466, 15.898], [6.003, 7.979, 14.048], [2.648, 9.348, 15.444], [7.261, 3.031, 19.418], [9.917, 9.357, 17.644], [8.864, 10.47, 15.807], [1.269, 8.053, 18.123], [2.845, 5.393, 13.812]]}, "notes_on_the_results": {"known_limit": "Where our DFT code holds a lanthanide's 4f shell in the core, it uses pslibrary's PAW files with an added f projector. That projector was set by agreement with VASP, so a repeat in VASP isn't wholly independent. "}, "run_times": ["melt and quench of 2 cells with the learned potential PET-MAD, 64 runs (164 atoms): 3,313 to 5,301 s each on 4 vCPUs (AMD EPYC, Intel Xeon).", "r²SCAN relaxation in our DFT code, 128 runs (164 atoms): 157 to 1,051 s each on 16 vCPUs (AMD EPYC, Intel Xeon).", "HSE06 single point in our DFT code, 4 runs (164 atoms): 526 to 1,251 s each on 16 vCPUs (AMD EPYC, Intel Xeon)."]}